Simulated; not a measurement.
{"formula": "V2Ru", "space_group": "I4/mmm", "property": "surface energy and work function", "of": {"face": "(0 0 1)", "terminations": ["V, with V at 1.46 Å beneath it as cut", "Ru, with V at 1.53 Å beneath it as cut"]}, "method": {"name": "r²SCAN on a slab", "program": "dft", "known_error": "In our r²SCAN tests, work functions were 0.2 eV too low on average and up to 0.7 (37 faces of 16 crystals), and five elements' mean surface energies within 21% of measurement; compounds' are untested."}, "notes": ["The surface stress is rough: in our test on one face of a metal, it went from 0.8 to 1.9 N/m with the mesh and the thickness.", "The cut breaks 57.0 V–Ru (2.59 to 2.99 Å) and 11.4 V–V (3.05 Å) bonds per nm², for the two new faces together.", "The slab's two sides differ, so its energy and stress are their means, and any pair of numbers is in the order of the terminations.", "The slab is bare and stoichiometric. A learned potential (PET-OMat) chose its cut and starting positions, from which r²SCAN relaxed it, with its middle held. A reconstruction may have been missed, and no other thickness was tried."], "values": {"mean_surface_energy_J_per_m2": 3.3, "work_function_eV": [3.87, 4.06], "mean_tensile_surface_stress_averaged_over_directions_N_per_m": 2.5, "outer_atoms_move_out_from_slab_middle_A": [{"V": -0.09}, {"Ru": -0.2}]}, "structure": {"cell": {"a": 2.961, "c": 9.026}, "sites": [["V", "4e", 0, 0, 0.3311], ["Ru", "2a", 0, 0, 0]], "relaxed_in": "r²SCAN", "starting_structure": "a calculated one, made by putting other elements into a structure from the Materials Project or the Crystallography Open Database and relaxing it with the learned potential PET-OMat", "slab": {"atoms": 9, "thickness_A": 13.5, "surface_cell": {"a": 2.96, "b": 2.96, "gamma": 90.0}}}, "ground_state": {"method": "r²SCAN", "program": "dft", "energy_above_hull_meV_per_atom": 0, "magnetic_order": "none"}, "notes_on_the_results": {"notes": ["Another cut of this face gives 3.22 J/m²."]}, "run_times": {"this_property": ["The learned potential PET-OMat, first guess at the structure, which DFT may not use (3 atoms): 9 s on 4 vCPUs (AMD EPYC).", "The learned potential PET-OMat, screening and relaxations of candidate slabs, 4 runs (at most 112 atoms): from 23 s (1 face) to 50 s (12 faces) on 16 vCPUs, summing to 2.3 min.", "r²SCAN relaxation in a fixed cell, 2 runs (cell with vacuum, 5 steps): 40 s (9 atoms, 169 k-points) and 3.1 min (21 atoms, 78 k-points) on 4 vCPUs (Intel Xeon).", "r²SCAN relaxation in a fixed cell (18 atoms, 81 k-points, cell with vacuum, 5 steps): 26 s on 16 vCPUs (Intel Xeon).", "r²SCAN relaxation in a fixed cell (18 atoms, 104 k-points, cell with vacuum, 5 steps): 4 s on one H100 GPU.", "r²SCAN single point, 3 runs: from 8 s (6 atoms, 2,535 k-points) to 34 s (18 atoms, 169 k-points, cell with vacuum) on 16 vCPUs, summing to 73 s.", "r²SCAN single point, 5 runs: from 58 s (3 atoms, 5,415 k-points) to 2.2 min (18 atoms, 209 k-points, cell with vacuum) on 4 vCPUs (Intel Xeon), summing to 6.9 min.", "Together these used 1.8 vCPU-hours and 4 s of an H100.", "These runs were for 4 cuts of its faces together."]}}